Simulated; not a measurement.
{"reaction": "TeMeF → TeMe + F", "what": "Loss of F from fluoro(methyl)tellurium as a radical, in the gas", "ligands": {"Me": "methyl"}, "about": "Each species is calculated as one uncharged molecule in vacuum, in its lowest form found, whatever its form in a real solid, liquid or vapour. Molecules are chosen to fill series, and some have never been made.", "series": ["Loss of F from MMeF as a radical, in the gas", "Loss of X from TeMeX as a radical, in the gas", "Loss of F from TeFZ as a radical, in the gas"], "method": {"program": "The DFT code, in Gaussian basis sets, with all electrons and scalar relativity (X2C).", "structures": "Shapes, conformers and spins were searched with the learned potential OrbMol-v2. The lowest few of each spin were then relaxed in PBE0-D3(BJ), which also gave the harmonic vibrations. That used x2c-TZVPPall on C and H, and the energies' basis on other atoms.", "energies": "Single points on those structures, each with a search for lower electronic states, in x2c-TZVPPall (quadruple zeta from K on) with added diffuse functions, and with no counterpoise correction. Open shells are unrestricted, and so is a singlet where that lowers it. Each species has the spin that is lowest in ωB97M-V, which is the main method. ωB97M(2) is a double hybrid.", "CCSD(T)": "On restricted Hartree–Fock orbitals, in x2c-TZVPPall, plus MP2's change on going to x2c-QZVPPall with added diffuse functions. Hf to Hg instead have cc-pwCVTZ-PP and cc-pwCVQZ-PP, with core potentials. The valence is correlated, with any shells just under it, and the rest is frozen. It isn't extrapolated to a complete basis.", "thermal_terms": "An ideal gas at 1 bar, of rigid rotors with PBE0-D3(BJ)'s unscaled harmonic vibrations. The entropy of modes under about 100 cm⁻¹ is damped by Grimme's formula. Only one conformer counts, so entropies and free energies of floppy molecules are rough. All the methods share these terms, and the spin–orbit shift.", "charges_and_bond_orders": "Intrinsic charges and spin populations come from the DFT code's own form of intrinsic atomic orbitals, and bond orders are Wiberg–Mayer indices in similar orbitals.", "spin_orbit_coupling": "Its shift is that of self-consistent two-component PBE0, in a triple-zeta basis with spin–orbit core potentials on heavy atoms. A light degenerate radical has its first-order lowering instead, and a free F, Cl or Br atom has its hydride's shift plus that lowering (an atom's from the DFT code's built-in PBE atom)."}, "check_against_measurements": "On 36 measured main-group bond enthalpies (nearly all to H, halogens or alkyls, and none of them to Ga or In), ωB97M-V is off by a mean of 10 kJ/mol (3.1%), and passes the marks that were set beforehand. Its changes between like molecules are 18% off, and 40 of the 40 clear ones have the right sign. The other methods' mean errors are PBE0-D3(BJ) 4.7% on 39, r²SCAN-D4 5.4% on 39, ωB97M(2) 3.3%, CCSD(T) 3.3% on 38. Cases that the two ωB97M functionals were probably fitted to don't count for those.", "check_of_the_search": "Of 139 random reactions that were searched again, with 2.5 times the effort and other random starts, 0 of 263 species and 2 of 32 saddles came out over 4 kJ/mol lower. The largest fall in a barrier was 41 kJ/mol (13%). The reaction enthalpies moved by a mean of 0.1 kJ/mol (0.04%). That leaves out 1 whose repeat hadn't ended.", "doubts": ["TeMe has a degenerate ground state, whose spin–orbit lowering (about 22 kJ/mol to first order) is treated only roughly, and may be missed in part or wholly. Every method shares that error."], "products_less_reactants": {"enthalpy_at_298_K_kJ_per_mol": {"ωB97M-V": 346.6, "PBE0-D3(BJ)": 338.9, "r²SCAN-D4": 346.9, "ωB97M(2)": 347.8, "CCSD(T)": 341.1}, "agreement": "The 5 values agree on its sign. They span 9 kJ/mol, or 3% of ωB97M-V's.", "its_parts_kJ_per_mol": {"ωB97M-V electronic energy": 375.0, "spin–orbit shift": -22.9, "PBE0-D3(BJ) zero-point energy": -8.8, "heating to 298 K": 3.3}, "PBE0-D3(BJ)_entropy_at_298_K_J_per_mol_K": 118, "ωB97M-V_Gibbs_energy_at_1_bar_kJ_per_mol": {"298 K": 312, "500 K": 287, "700 K": 262}, "D3(BJ)_dispersion's_part_of_PBE0's_value_kJ_per_mol": 2.0}, "the_broken_bond_in_PBE0-D3(BJ)": {"ligand": "F", "distances_Å": {"Te–F": 1.916}, "bond_order": 0.66, "relaxed_force_constant_N_per_m": 367, "ligand's_intrinsic_charge_e": -0.57, "ligand's_Bader_charge_e": -0.68, "electronic_energy_to_part_the_unrelaxed_fragments_kJ_per_mol": 367, "their_relaxation_afterwards_kJ_per_mol": {"the rest": 0, "the ligand": 0}}, "ceilings_on_the_rate": {"method": "A rough ceiling, as no path was searched: the equilibrium constant, times the rate at which the two products would rejoin if every collision of hard spheres 5 Å across did so, and at most kT/h. A barrier to rejoining, a change of spin or the need to line up makes the real rate lower, perhaps by powers of ten. It's the forward rate alone, in the high-pressure limit, so a small molecule at a reactor's pressure can be far slower, and a surface far faster. The rates aren't checked against measurements, and an error of 10 kJ/mol changes one 8-fold at 300 °C. The methods share their entropies, whose error can be tenfold too, and isn't in the spread.", "200 °C": {"log10_of_the_rate_per_s": {"ωB97M-V": -22.1, "PBE0-D3(BJ)": -21.2, "r²SCAN-D4": -22.1, "ωB97M(2)": -22.2, "CCSD(T)": -21.5}, "spread_across_methods_in_powers_of_ten": 1.0, "in_ωB97M-V": {"set_by": "the products' parting", "ΔH_kJ_per_mol": 347, "log10_of_the_prefactor_of_exp(−ΔH/RT)_per_s": 16.3}}, "300 °C": {"log10_of_the_rate_per_s": {"ωB97M-V": -15.4, "PBE0-D3(BJ)": -14.7, "r²SCAN-D4": -15.4, "ωB97M(2)": -15.5, "CCSD(T)": -14.9}, "spread_across_methods_in_powers_of_ten": 0.8, "in_ωB97M-V": {"set_by": "the products' parting", "ΔH_kJ_per_mol": 348, "log10_of_the_prefactor_of_exp(−ΔH/RT)_per_s": 16.3}}, "400 °C": {"log10_of_the_rate_per_s": {"ωB97M-V": -10.7, "PBE0-D3(BJ)": -10.1, "r²SCAN-D4": -10.7, "ωB97M(2)": -10.8, "CCSD(T)": -10.3}, "spread_across_methods_in_powers_of_ten": 0.7, "in_ωB97M-V": {"set_by": "the products' parting", "ΔH_kJ_per_mol": 348, "log10_of_the_prefactor_of_exp(−ΔH/RT)_per_s": 16.2}}}, "species": [{"species": "TeMeF", "name": "fluoro(methyl)tellurium", "formula": "CH3FTe", "spin": "singlet", "starts_relaxed": {"by the learned potential": 24, "by DFT, until clearly higher": 3}, "in_PBE0-D3(BJ)": {"bonds_to_the_centre": [{"ligand": "Me", "count": 1, "distances_Å": {"Te–C": 2.116}, "bond_order": 1.0, "relaxed_force_constant_N_per_m": 228, "ligand's_intrinsic_charge_e": -0.13}, {"ligand": "F", "count": 1, "distances_Å": {"Te–F": 1.916}, "bond_order": 0.66, "relaxed_force_constant_N_per_m": 367, "ligand's_intrinsic_charge_e": -0.57}], "angles_degrees": {"C–Te–F": [94]}, "centre's_charge_e": {"intrinsic": 0.7, "Bader": 0.87}, "dipole_moment_D": 2.6, "highest_filled_level_eV": -6.17, "orbital_gap_eV": 4.09, "zero_point_energy_kJ_per_mol": 99.9, "entropy_at_298_K_J_per_mol_K": 304, "strongest_harmonic_infrared_bands_[cm⁻¹,km/mol]": [[614, 73], [821, 11], [848, 8], [1434, 6], [1458, 12]], "atoms_Å": "Te 0.000 0.000 0.000; C -0.220 0.654 -2.001; H -1.224 1.075 -2.077; H -0.126 -0.192 -2.676; H 0.516 1.422 -2.219; F 1.787 -0.637 -0.269"}}, {"species": "TeMe", "name": "methyltellurium", "formula": "CH3Te", "spin": "doublet", "⟨S²⟩_in_ωB97M-V": 0.753, "starts_relaxed": {"by the learned potential": 16, "by DFT, until clearly higher": 3}, "in_PBE0-D3(BJ)": {"bonds_to_the_centre": [{"ligand": "Me", "count": 1, "distances_Å": {"Te–C": 2.135}, "bond_order": 1.03, "relaxed_force_constant_N_per_m": 219, "ligand's_intrinsic_charge_e": -0.12}], "centre's_charge_e": {"intrinsic": 0.12, "Bader": 0.19}, "centre's_intrinsic_spin_population": 1.0, "dipole_moment_D": 1.29, "highest_filled_level_eV": -5.91, "orbital_gap_eV": 2.19, "zero_point_energy_kJ_per_mol": 91.1, "entropy_at_298_K_J_per_mol_K": 263, "strongest_harmonic_infrared_bands_[cm⁻¹,km/mol]": [[441, 16], [544, 4], [1250, 7], [1456, 10], [3070, 5]], "atoms_Å": "Te 0.000 0.000 0.000; C -0.967 1.304 1.387; H -1.546 2.053 0.854; H -0.231 1.764 2.041; H -1.639 0.683 1.980"}}, {"species": "F", "name": "fluorine atom", "formula": "F", "smiles": "[F]", "spin": "doublet", "⟨S²⟩_in_ωB97M-V": 0.752}], "run_times": ["search over shapes, conformers and spins, with the learned potential OrbMol-v2, 2 runs (5 to 6 atoms): 19 to 22 s each on 4 vCPUs (AMD EPYC).", "PBE0-D3(BJ) relaxations and vibrations, in the DFT code, 3 runs (1 to 6 atoms): 4 to 132 s each on 4 vCPUs (AMD EPYC).", "single points in four functionals, with PBE0's charges and bond orders, in the DFT code, 3 runs (1 to 6 atoms): 3 to 106 s each on 4 vCPUs (AMD EPYC).", "PBE0 single points without and with spin–orbit coupling, in the DFT code, 3 runs (2 to 6 atoms): 3 to 15 s each on 4 vCPUs (AMD EPYC).", "CCSD(T) in a triple-zeta basis, and MP2 in a quadruple-zeta one, in the DFT code, 2 runs (5 to 6 atoms): 14 to 40 s each on 8 vCPUs (AMD EPYC).", "CCSD(T) in a triple-zeta basis, and MP2 in a quadruple-zeta one, in the DFT code (1 atoms): 4 s on 4 vCPUs (AMD EPYC).", "PBE0-D3(BJ) single points of the two unrelaxed fragments, in the DFT code (5 atoms): 11 s on 4 vCPUs (AMD EPYC)."]}